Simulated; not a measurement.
{"formula": "Hf3Pd4Sb4", "space_group": "Pm", "property": "Bader charges", "method": {"name": "r²SCAN, with Bader's analysis of the density", "program": "our DFT code", "known_error": "In our tests on over 100 crystals, our DFT code's and VASP's mean charges of an element differed by 0.01 e in the median, and by about 0.3 e at most, in perchlorates, where our DFT code's match a calculation with all the electrons."}, "notes": ["Sites are numbered by element in the order of the structure's list, and are given only where an element's atoms differ by 0.05 e or more.", "A Bader charge is not an oxidation state: in a salt it's usually smaller, and in an alloy it also counts how the atoms share the space.", "Our own script averages the atoms' charges, and gives any maximum of the density on a bond between two like atoms of a non-metal or metalloid to those atoms.", "Electrons between the atoms, as in an electride, count as an atom's unless the density has a maximum there.", "The values leave out spin–orbit coupling."], "values": {"mean_charges_e": {"Hf": 1.61, "Pd": -0.68, "Sb": -0.53}, "charges_of_unlike_sites_e": {"Hf1": 1.56, "Hf2": 1.6, "Hf3": 1.67, "Pd1": -0.67, "Pd2": -0.59, "Pd3": -0.73, "Pd4": -0.72, "Sb1": -0.51, "Sb2": -0.33, "Sb3": -0.5, "Sb4": -0.77}, "mean_basin_volumes_Å3": {"Hf": 15.2, "Pd": 19.6, "Sb": 26.0}}, "structure": {"cell": {"a": 6.882, "b": 4.16, "c": 7.962, "beta": 90.82}, "sites": [["Hf", "1a", 0, 0, 0], ["Hf", "1a", 0.4863, 0, 0.096], ["Hf", "1b", 0.567, 0.5, 0.4993], ["Pd", "1a", 0.4196, 0, 0.7321], ["Pd", "1a", 0.8866, 0, 0.3613], ["Pd", "1b", 0.1832, 0.5, 0.2245], ["Pd", "1b", 0.655, 0.5, 0.8621], ["Sb", "1a", 0.28, 0, 0.4187], ["Sb", "1a", 0.8173, 0, 0.6829], ["Sb", "1b", 0.2553, 0.5, 0.8903], ["Sb", "1b", 0.7739, 0.5, 0.18]], "relaxed_in": "r²SCAN", "starting_structure": "a calculated one from the Open Quantum Materials Database"}, "ground_state": {"method": "r²SCAN", "program": "our DFT code", "energy_above_hull_meV_per_atom": 108, "magnetic_order": "none"}, "notes_on_the_results": {"notes": ["The remaining notes are on the crystal's structure and ground state.", "The crystal lies 108 meV per atom above another structure of this formula, one from OQMD in space group I-42m."]}, "run_times": {"this_property": ["Our DFT code, r²SCAN single point with Bader charges (11 atoms, 378 k-points): 53 s on 16 vCPUs (Intel Xeon)."]}}